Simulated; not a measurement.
{"formula": "BaZnF4", "space_group": "Cmc2_1", "property": "infrared spectrum", "method": {"name": "r²SCAN, from the harmonic vibrations at Γ and the Born charges", "program": "dft", "known_error": "In our tests of r²SCAN on 200 measured infrared and Raman lines of 41 crystals, half of the frequencies were within 1.6% and nine in ten within 7%, soft ones worst, but no intensity was compared with a measurement."}, "notes": ["By symmetry, the optical modes are 6A2, seen in Raman spectra alone; and 11A1 + 5B1 + 11B2, seen in both Raman and infrared spectra.", "Only a few kinds of bond are examined in naming a mode's motion, so it may also stretch others.", "The lines are at their harmonic, transverse frequencies. Stability away from Γ wasn't calculated. Intensities are areas, averaged over directions and for a mole of the formula as it's written. A relative one has the largest as 100, and is null where symmetry forbids the line. Brackets give the direction of the field that is absorbed. Only the main shares of the kinetic energy are given.", "The remaining notes are on the crystal's structure and ground state.", "The gap of a halide in r²SCAN is typically 25 to 35% too narrow, by our tests."], "values": {"infrared_active_lines": 27, "strongest_line_cm-1": 169, "its_intensity_km_per_mol": 251, "total_intensity_km_per_mol": 1337, "highest_polar_longitudinal_frequency_cm-1": 499, "lines": [{"frequency_cm-1": 53, "symmetry": "B2 (∥ b)", "relative_intensity": 19, "raman_active": true, "kinetic_energy": "Ba 60%, F 30%"}, {"frequency_cm-1": 71, "symmetry": "A1 (∥ c)", "relative_intensity": 5, "raman_active": true, "kinetic_energy": "Ba 83%"}, {"frequency_cm-1": 77, "symmetry": "A2", "relative_intensity": null, "raman_active": true, "kinetic_energy": "Ba 66%, Zn 26%"}, {"frequency_cm-1": 87, "symmetry": "B2 (∥ b)", "relative_intensity": 8, "raman_active": true, "kinetic_energy": "F 44%, Ba 31%, Zn 24%"}, {"frequency_cm-1": 93, "symmetry": "A1 (∥ c)", "relative_intensity": 3, "raman_active": true, "kinetic_energy": "F 66%, Ba 18%, Zn 16%"}, {"frequency_cm-1": 112, "symmetry": "B1 (∥ a)", "relative_intensity": 0, "raman_active": true, "kinetic_energy": "Zn 53%, Ba 36%"}, {"frequency_cm-1": 114, "symmetry": "A2", "relative_intensity": null, "raman_active": true, "kinetic_energy": "Zn 68%, Ba 28%"}, {"frequency_cm-1": 136, "symmetry": "A1 (∥ c)", "relative_intensity": 21, "raman_active": true, "kinetic_energy": "F 42%, Zn 31%, Ba 28%"}, {"frequency_cm-1": 144, "symmetry": "B2 (∥ b)", "relative_intensity": 8, "raman_active": true, "kinetic_energy": "F 50%, Ba 43%"}, {"frequency_cm-1": 161, "symmetry": "A1 (∥ c)", "relative_intensity": 22, "raman_active": true, "kinetic_energy": "F 96%"}, {"frequency_cm-1": 167, "symmetry": "B2 (∥ b)", "relative_intensity": 0, "raman_active": true, "kinetic_energy": "F 76%, Zn 21%"}, {"frequency_cm-1": 169, "symmetry": "B1 (∥ a)", "relative_intensity": 100, "raman_active": true, "kinetic_energy": "F 77%, Zn 21%"}, {"frequency_cm-1": 180, "symmetry": "A1 (∥ c)", "relative_intensity": 9, "raman_active": true, "kinetic_energy": "F 92%"}, {"frequency_cm-1": 183, "symmetry": "B2 (∥ b)", "relative_intensity": 0, "raman_active": true, "kinetic_energy": "F 85%"}, {"frequency_cm-1": 183, "symmetry": "A2", "relative_intensity": null, "raman_active": true, "kinetic_energy": "F 98%"}, {"frequency_cm-1": 192, "symmetry": "A1 (∥ c)", "relative_intensity": 11, "raman_active": true, "kinetic_energy": "F 69%, Zn 26%"}, {"frequency_cm-1": 198, "symmetry": "B1 (∥ a)", "relative_intensity": 67, "raman_active": true, "kinetic_energy": "F 88%"}, {"frequency_cm-1": 203, "symmetry": "A2", "relative_intensity": null, "raman_active": true, "kinetic_energy": "F 99%"}, {"frequency_cm-1": 224, "symmetry": "B2 (∥ b)", "relative_intensity": 45, "raman_active": true, "kinetic_energy": "F 68%, Zn 32%"}, {"frequency_cm-1": 241, "symmetry": "A1 (∥ c)", "relative_intensity": 18, "raman_active": true, "kinetic_energy": "F 50%, Zn 40%"}, {"frequency_cm-1": 242, "symmetry": "B2 (∥ b)", "relative_intensity": 6, "raman_active": true, "kinetic_energy": "F 72%, Zn 24%"}, {"frequency_cm-1": 245, "symmetry": "A2", "relative_intensity": null, "raman_active": true, "kinetic_energy": "F 93%"}, {"frequency_cm-1": 254, "symmetry": "B1 (∥ a)", "relative_intensity": 10, "raman_active": true, "kinetic_energy": "F 98%"}, {"frequency_cm-1": 278, "symmetry": "A1 (∥ c)", "relative_intensity": 47, "raman_active": true, "kinetic_energy": "F 81%, Zn 19%"}, {"frequency_cm-1": 293, "symmetry": "A1 (∥ c)", "relative_intensity": 6, "raman_active": true, "kinetic_energy": "F 94%", "motion": "stretches Zn–F"}, {"frequency_cm-1": 310, "symmetry": "B2 (∥ b)", "relative_intensity": 17, "raman_active": true, "kinetic_energy": "F 86%"}, {"frequency_cm-1": 324, "symmetry": "A2", "relative_intensity": null, "raman_active": true, "kinetic_energy": "F 97%", "motion": "stretches Zn–F"}, {"frequency_cm-1": 339, "symmetry": "B1 (∥ a)", "relative_intensity": 14, "raman_active": true, "kinetic_energy": "F 98%", "motion": "stretches Zn–F"}, {"frequency_cm-1": 367, "symmetry": "B2 (∥ b)", "relative_intensity": 29, "raman_active": true, "kinetic_energy": "F 75%, Zn 24%", "motion": "stretches Zn–F"}, {"frequency_cm-1": 408, "symmetry": "B2 (∥ b)", "relative_intensity": 20, "raman_active": true, "kinetic_energy": "F 89%", "motion": "stretches Zn–F"}, {"frequency_cm-1": 428, "symmetry": "A1 (∥ c)", "relative_intensity": 21, "raman_active": true, "kinetic_energy": "F 88%", "motion": "stretches Zn–F"}, {"frequency_cm-1": 442, "symmetry": "A1 (∥ c)", "relative_intensity": 17, "raman_active": true, "kinetic_energy": "F 86%", "motion": "stretches Zn–F"}, {"frequency_cm-1": 485, "symmetry": "B2 (∥ b)", "relative_intensity": 9, "raman_active": true, "kinetic_energy": "F 97%", "motion": "stretches Zn–F"}]}, "structure": {"cell": {"a": 4.212, "b": 14.497, "c": 5.823}, "sites": [["Ba", "4a", 0, 0.1463, 0], ["Zn", "4a", 0, 0.4122, 0.0375], ["F", "4a", 0, 0.0777, 0.5483], ["F", "4a", 0, 0.3012, 0.2394], ["F", "4a", 0, 0.3312, 0.767], ["F", "4a", 0, 0.4718, 0.3615]], "relaxed_in": "r²SCAN", "starting_structure": "a measured one from the Crystallography Open Database"}, "ground_state": {"method": "r²SCAN", "program": "dft", "energy_above_hull_meV_per_atom": 2, "magnetic_order": "none"}, "notes_on_the_results": {"notes": ["The Born charges, as means over directions and each element's atoms, are 2.65 for Ba, 2.26 for Zn and −1.23 for F. A line's dipole needn't follow from the mean Born charges, since their principal values run from −1.68 to −0.86 for F."]}, "run_times": {"this_property": ["r²SCAN DFPT Γ-point phonons, permittivity and Born charges with their ground state (12 atoms, 48 k-points, further k-points of its own for the field's response): 24 s on 16 vCPUs (AMD EPYC)."]}}